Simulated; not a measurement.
{"formula": "SrZrF6", "space_group": "Cmme", "property": "shifts of the vibrations at Γ with pressure", "method": {"name": "harmonic modes at Γ, from force constants by perturbation theory in r²SCAN, in cells with 2% less and more volume, with the shape and atoms relaxed", "program": "The DFT code, with our own scripts for the modes and their slopes", "known_error": "In our tests on 14 insulators without moments, half of 62 measured slopes, all under 10 cm⁻¹ per GPa, were met within 0.4, and nine in ten within 1.1."}, "notes": ["A Grüneisen parameter is −d ln ν/d ln V, and a slope is that times the frequency over the bulk modulus, both at zero pressure and 0 K.", "A line whose frequency is imaginary or zero is given no shift.", "In our tests, two codes' Grüneisen parameters differed by up to 0.15 for lines above 170 cm⁻¹, and mostly by up to 0.4 for those from 90 to 150, and none under 90 was compared. For a line near 90 cm⁻¹ that pressure softens fast, they were −5.9 and −4.4.", "Polar modes are taken at their transverse frequencies.", "A negative frequency is an imaginary one.", "The remaining notes are on the crystal's structure and ground state.", "The gap of a halide in r²SCAN is typically 25 to 35% too narrow, by our tests."], "caution": "Some of these results are doubtful; see the notes after them.", "structure": {"cell": {"a": 7.55, "b": 10.946, "c": 5.332}, "sites": [["Sr", "4g", 0, 0.25, 0.4531], ["Zr", "4a", 0.25, 0, 0], ["F", "8m", 0, 0.0764, 0.1543], ["F", "16o", 0.1888, 0.1281, 0.7385]], "relaxed_in": "r²SCAN", "starting_structure": "a calculated one from the Materials Project"}, "values": {"highest_mode_slope_cm-1_per_GPa": 6.0, "highest_mode_gruneisen_parameter": 0.91, "least_gruneisen_parameter_of_modes_from_50_cm-1": -7.4, "modes": [{"frequency_cm-1": -20, "symmetry": "B3g", "allowed_in": "Raman", "gruneisen_parameter": null, "slope_cm-1_per_GPa": null, "kinetic_energy_and_motion": "F 100%"}, {"frequency_cm-1": 76, "symmetry": "B1g", "allowed_in": "Raman", "gruneisen_parameter": -7.4, "slope_cm-1_per_GPa": -6.4, "kinetic_energy_and_motion": "F 94%"}, {"frequency_cm-1": 97, "symmetry": "B3u", "allowed_in": "infrared", "gruneisen_parameter": 2.3, "slope_cm-1_per_GPa": 2.6, "kinetic_energy_and_motion": "Sr 63%, F 29%"}, {"frequency_cm-1": 108, "symmetry": "B2g", "allowed_in": "Raman", "gruneisen_parameter": 2.3, "slope_cm-1_per_GPa": 2.9, "kinetic_energy_and_motion": "Sr 62%, F 23%, Zr 16%"}, {"frequency_cm-1": 115, "symmetry": "B1u", "allowed_in": "infrared", "gruneisen_parameter": -0.1, "slope_cm-1_per_GPa": -0.2, "kinetic_energy_and_motion": "F 68%, Sr 31%"}, {"frequency_cm-1": 117, "symmetry": "B3g", "allowed_in": "Raman", "gruneisen_parameter": 3.2, "slope_cm-1_per_GPa": 4.2, "kinetic_energy_and_motion": "Sr 92%"}, {"frequency_cm-1": 119, "symmetry": "B2u", "allowed_in": "infrared", "gruneisen_parameter": 1.8, "slope_cm-1_per_GPa": 2.4, "kinetic_energy_and_motion": "F 65%, Sr 34%"}, {"frequency_cm-1": 128, "symmetry": "Ag", "allowed_in": "Raman", "gruneisen_parameter": 1.9, "slope_cm-1_per_GPa": 2.8, "kinetic_energy_and_motion": "Sr 96%"}, {"frequency_cm-1": 141, "symmetry": "B3u", "allowed_in": "infrared", "gruneisen_parameter": 0.3, "slope_cm-1_per_GPa": 0.5, "kinetic_energy_and_motion": "F 83%"}, {"frequency_cm-1": 142, "symmetry": "Ag", "allowed_in": "Raman", "gruneisen_parameter": -0.3, "slope_cm-1_per_GPa": -0.6, "kinetic_energy_and_motion": "F 96%"}, {"frequency_cm-1": 151, "symmetry": "B1g", "allowed_in": "Raman", "gruneisen_parameter": 0.8, "slope_cm-1_per_GPa": 1.3, "kinetic_energy_and_motion": "F 93%"}, {"frequency_cm-1": 161, "symmetry": "B2u", "allowed_in": "infrared", "gruneisen_parameter": 0.9, "slope_cm-1_per_GPa": 1.8, "kinetic_energy_and_motion": "F 92%"}, {"frequency_cm-1": 162, "symmetry": "B2g", "allowed_in": "Raman", "gruneisen_parameter": 1.3, "slope_cm-1_per_GPa": 2.4, "kinetic_energy_and_motion": "F 74%, Zr 24%"}, {"frequency_cm-1": 168, "symmetry": "B1g", "allowed_in": "Raman", "gruneisen_parameter": 1.8, "slope_cm-1_per_GPa": 3.5, "kinetic_energy_and_motion": "Zr 59%, F 41%"}, {"frequency_cm-1": 176, "symmetry": "B1u", "allowed_in": "infrared", "gruneisen_parameter": 0.32, "slope_cm-1_per_GPa": 0.6, "kinetic_energy_and_motion": "F 83%, Sr 16%"}, {"frequency_cm-1": 189, "symmetry": "Au", "allowed_in": "neither Raman nor infrared", "gruneisen_parameter": 0.35, "slope_cm-1_per_GPa": 0.8, "kinetic_energy_and_motion": "F 100%"}, {"frequency_cm-1": 189, "symmetry": "B3u", "allowed_in": "infrared", "gruneisen_parameter": 2.41, "slope_cm-1_per_GPa": 5.2, "kinetic_energy_and_motion": "F 57%, Zr 43%"}, {"frequency_cm-1": 204, "symmetry": "B2g", "allowed_in": "Raman", "gruneisen_parameter": 2.58, "slope_cm-1_per_GPa": 6.0, "kinetic_energy_and_motion": "F 46%, Sr 32%, Zr 22%"}, {"frequency_cm-1": 204, "symmetry": "B3g", "allowed_in": "Raman", "gruneisen_parameter": -0.13, "slope_cm-1_per_GPa": -0.3, "kinetic_energy_and_motion": "F 96%"}, {"frequency_cm-1": 217, "symmetry": "B3g", "allowed_in": "Raman", "gruneisen_parameter": 1.51, "slope_cm-1_per_GPa": 3.8, "kinetic_energy_and_motion": "F 75%, Zr 24%"}, {"frequency_cm-1": 231, "symmetry": "B2u", "allowed_in": "infrared", "gruneisen_parameter": 2.79, "slope_cm-1_per_GPa": 7.4, "kinetic_energy_and_motion": "F 54%, Sr 28%, Zr 18%"}, {"frequency_cm-1": 231, "symmetry": "B1u", "allowed_in": "infrared", "gruneisen_parameter": 1.79, "slope_cm-1_per_GPa": 4.8, "kinetic_energy_and_motion": "F 59%, Sr 22%, Zr 18%"}, {"frequency_cm-1": 232, "symmetry": "Au", "allowed_in": "neither Raman nor infrared", "gruneisen_parameter": 0.53, "slope_cm-1_per_GPa": 1.4, "kinetic_energy_and_motion": "F 100%"}, {"frequency_cm-1": 233, "symmetry": "B2g", "allowed_in": "Raman", "gruneisen_parameter": 1.28, "slope_cm-1_per_GPa": 3.4, "kinetic_energy_and_motion": "F 84%"}, {"frequency_cm-1": 249, "symmetry": "Ag", "allowed_in": "Raman", "gruneisen_parameter": 1.41, "slope_cm-1_per_GPa": 4.0, "kinetic_energy_and_motion": "F 100%"}, {"frequency_cm-1": 296, "symmetry": "Ag", "allowed_in": "Raman", "gruneisen_parameter": 0.53, "slope_cm-1_per_GPa": 1.8, "kinetic_energy_and_motion": "F 100%"}, {"frequency_cm-1": 298, "symmetry": "B1u", "allowed_in": "infrared", "gruneisen_parameter": 0.49, "slope_cm-1_per_GPa": 1.7, "kinetic_energy_and_motion": "F 86%"}, {"frequency_cm-1": 302, "symmetry": "B2u", "allowed_in": "infrared", "gruneisen_parameter": 0.64, "slope_cm-1_per_GPa": 2.2, "kinetic_energy_and_motion": "F 88%"}, {"frequency_cm-1": 309, "symmetry": "B3g", "allowed_in": "Raman", "gruneisen_parameter": 1.05, "slope_cm-1_per_GPa": 3.7, "kinetic_energy_and_motion": "Zr 54%, F 41%"}, {"frequency_cm-1": 341, "symmetry": "B2u", "allowed_in": "infrared", "gruneisen_parameter": 1.57, "slope_cm-1_per_GPa": 6.1, "kinetic_energy_and_motion": "F 91%"}, {"frequency_cm-1": 355, "symmetry": "Au", "allowed_in": "neither Raman nor infrared", "gruneisen_parameter": 1.78, "slope_cm-1_per_GPa": 7.2, "kinetic_energy_and_motion": "F 100%; stretches Zr–F"}, {"frequency_cm-1": 364, "symmetry": "B1u", "allowed_in": "infrared", "gruneisen_parameter": 1.52, "slope_cm-1_per_GPa": 6.3, "kinetic_energy_and_motion": "F 85%"}, {"frequency_cm-1": 375, "symmetry": "B1g", "allowed_in": "Raman", "gruneisen_parameter": 1.05, "slope_cm-1_per_GPa": 4.5, "kinetic_energy_and_motion": "F 89%; stretches Zr–F"}, {"frequency_cm-1": 392, "symmetry": "B3u", "allowed_in": "infrared", "gruneisen_parameter": 1.63, "slope_cm-1_per_GPa": 7.3, "kinetic_energy_and_motion": "F 96%; stretches Zr–F"}, {"frequency_cm-1": 394, "symmetry": "B2g", "allowed_in": "Raman", "gruneisen_parameter": 1.35, "slope_cm-1_per_GPa": 6.1, "kinetic_energy_and_motion": "F 96%; stretches Zr–F"}, {"frequency_cm-1": 434, "symmetry": "B3g", "allowed_in": "Raman", "gruneisen_parameter": 1.14, "slope_cm-1_per_GPa": 5.7, "kinetic_energy_and_motion": "F 94%"}, {"frequency_cm-1": 441, "symmetry": "B1g", "allowed_in": "Raman", "gruneisen_parameter": 1.25, "slope_cm-1_per_GPa": 6.3, "kinetic_energy_and_motion": "F 82%, Zr 18%; stretches Zr–F"}, {"frequency_cm-1": 471, "symmetry": "B3u", "allowed_in": "infrared", "gruneisen_parameter": 1.21, "slope_cm-1_per_GPa": 6.5, "kinetic_energy_and_motion": "F 97%; stretches Zr–F"}, {"frequency_cm-1": 474, "symmetry": "Ag", "allowed_in": "Raman", "gruneisen_parameter": 1.34, "slope_cm-1_per_GPa": 7.3, "kinetic_energy_and_motion": "F 100%"}, {"frequency_cm-1": 476, "symmetry": "B2u", "allowed_in": "infrared", "gruneisen_parameter": 1.19, "slope_cm-1_per_GPa": 6.5, "kinetic_energy_and_motion": "F 72%, Zr 28%; stretches Zr–F"}, {"frequency_cm-1": 479, "symmetry": "B3g", "allowed_in": "Raman", "gruneisen_parameter": 1.35, "slope_cm-1_per_GPa": 7.4, "kinetic_energy_and_motion": "F 91%; stretches Zr–F"}, {"frequency_cm-1": 494, "symmetry": "B1u", "allowed_in": "infrared", "gruneisen_parameter": 1.0, "slope_cm-1_per_GPa": 5.6, "kinetic_energy_and_motion": "F 79%, Zr 21%; stretches Zr–F"}, {"frequency_cm-1": 506, "symmetry": "B2g", "allowed_in": "Raman", "gruneisen_parameter": 1.19, "slope_cm-1_per_GPa": 6.9, "kinetic_energy_and_motion": "F 77%, Zr 22%; stretches Zr–F"}, {"frequency_cm-1": 565, "symmetry": "Au", "allowed_in": "neither Raman nor infrared", "gruneisen_parameter": 0.92, "slope_cm-1_per_GPa": 6.0, "kinetic_energy_and_motion": "F 100%; stretches Zr–F"}, {"frequency_cm-1": 572, "symmetry": "Ag", "allowed_in": "Raman", "gruneisen_parameter": 0.91, "slope_cm-1_per_GPa": 6.0, "kinetic_energy_and_motion": "F 100%; stretches Zr–F"}], "bulk_modulus_GPa": 87, "percent_change_of_axes_for_1_percent_of_volume": {"a": 0.32, "b": 0.11, "c": 0.57}}, "ground_state": {"method": "r²SCAN", "program": "dft", "energy_above_hull_meV_per_atom": 0, "magnetic_order": "none"}, "notes_on_the_results": {"notes": ["The lowest frequency is too near zero to tell whether the crystal would distort, since for such a vibration a real one under 29 cm⁻¹ can't be told from an imaginary one.", "Its harmonic spectrum, by frozen waves, has a mode of 20i cm⁻¹ at Γ, so the crystal may distort at 0 K, and all of this is for the undistorted structure."]}, "run_times": {"this_property": ["r²SCAN relaxation in a fixed cell, 8 runs (16 atoms, 192 k-points): from 7 s (1 step) to 17 s (3 steps) on 16 vCPUs (AMD EPYC), summing to 1.8 min.", "r²SCAN DFPT Γ-point phonons with their ground state, 3 runs (16 atoms, 54 k-points): 18 to 39 s each on 16 vCPUs (Intel Xeon), summing to 93 s.", "Together these used 53 vCPU-minutes."]}}